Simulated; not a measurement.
{"what": "The passage of one Cu atom through monolayer 1H-WSe₂ with a vacancy of one W and all its six Se neighbours.", "series": ["Metals through monolayer 1H-WSe₂ with a vacancy of one W and all its six Se neighbours (the metal changes)", "Cu through openings in monolayer 1H-WSe₂ (the opening changes)"], "method": "Plane-wave PAW DFT in our DFT code, with a smooth cutoff about 450 eV, Gaussian smearing of 0.01 eV, a dipole correction and a search for lower electronic states at each minimum and top. Structures, and every value that names no other method, are from r²SCAN+rVV10 on Γ alone, at its own lattice constant. The values of HSE06+rVV10, rev-vdW-DF2, RPBE are single points at those structures, and not their own minima or saddles. HSE06's rVV10 has our DFT code's own fitted damping. RPBE has no dispersion. Each value under energies includes the change that r²SCAN+rVV10 gave on a Γ-centred 3×3 k-mesh. The periodic cell is neutral, with one guest, and the sheet free-standing, with no substrate, metal film or field. Energies are static, with no zero-point or thermal terms, and with collinear spin and no spin–orbit coupling.", "search": "The learned potential PET-MAD-S 1.6 proposed the structures: it dropped the atom on up to ten spots of each face (or of one, where they're alike) and put it at 16 random places in the sheet, all within 3.9 Å of the defect's middle. The minima and tops given here were then relaxed in r²SCAN+rVV10, with every atom free and the cell fixed, the tops by a climbing elastic band. The atom was also dropped into the widest channel in r²SCAN+rVV10 itself. The path is the lowest over all those hops, which may be joined through copies by symmetry. Hops that looked far lower than the highest weren't climbed. No path was tried on which the atom stays behind in place of one of the sheet's, so a lower route may exist. The landings and the path were chosen on the coarser k-mesh. In choosing the deepest minimum, one more within 0.15 eV of the lowest was also compared on the finer one.", "lab_check": "The barriers are unchecked, as we found no measured one for a metal's passage through a known opening. Against related measurements, mostly on supported sheets or bulk crystals, r²SCAN+rVV10 missed two of our marks. Taking a top under the free atom's energy plus 0.3 eV as passable, it gave 4 of 5 reported outcomes (3 of them inferred with DFT's help), but not the only one that was blocked, Au at bilayer silica. For K on graphene it gave a binding 46% (0.46 eV) stronger, and a height just over 7% lower, than those on graphite, against marks of 25% and 7%. It met our marks on 6 bond lengths in graphene's holes (1.2% off on average; 4 are EXAFS fits of N-doped carbon powders) and on adatoms' sites and magnetism (5 of 6 right, but not Co's site).", "known_errors": "The search can miss a lower path or minimum. A second one, with other random starts and twice the effort, moved 5 of 58 random cases' barriers by over 0.1 eV: one down by 0.4 eV (53%), and four up by 8 to 14%. Another learned potential led DFT to a barrier over 0.1 eV lower in 2 of 27 (by 4 to 5%), and to such a deeper minimum in 1 of 28 (by 7% of its binding). Cells about twice as large moved 10 barriers by 0.05 eV on average (1.5% of their mean, but 45% of the smallest), and their binding energies by up to 7%, though the cases that depend most on the k-mesh weren't among them. In 4 cases VASP, on the same structures, differed by up to 0.02 eV in the barrier (at most 8%) and up to 0.13 eV in the binding energy (29% of that one).", "definitions": "A minimum counts if the guest has pulled none of the sheet's atoms from its place and lies within 4.7 Å of the defect's axis, or else only where no other was found. A landing is the lowest such one that an atom dropped from that side relaxed into, which can lie within the sheet, or at which the proposed paths stopped at over 2.2 Å from the middle on that side, if the way from there has the same top. A barrier is the path's top over that landing, so it leaves out the energy to get away again afterwards. The binding energy is the free atom's and the empty sheet's, less that of the deepest minimum that counts, which needn't lie on the path. A height is over the sheet's middle plane, as that lies about the atom. The solid metal is fcc Cu.", "empty_sheet": {"cell": "W26Se48", "unstrained_lattice_constant_A": 3.299, "faces_are_alike": true, "widest_straight_channel_radius_to_the_nuclei_A": 3.27, "cell_moment_muB": {"r²SCAN+rVV10": 0.0, "HSE06+rVV10": 0.0, "rev-vdW-DF2": 0.0, "RPBE": 0.0}, "highest_filled_and_lowest_empty_level_from_the_upper_vacuum_eV": {"r²SCAN+rVV10": [-5.24, -4.92], "HSE06+rVV10": [-5.53, -4.79]}, "about": "This is the lowest form that was found from starts near the plain cut. One whose atoms have hopped to other sites could be lower.", "largest_move_as_the_opening_relaxed_A": 0.46}, "free_atom_moment_muB": {"r²SCAN+rVV10": 1.0, "HSE06+rVV10": 1.0, "rev-vdW-DF2": 1.0, "RPBE": 1.0}, "outcome": "From above the atom relaxes as far as it does from below, so no barrier was found on the way in. What holds it back is the depth of its minimum. Another drop stopped further out, at a height of 0.5 Å and 0.3 eV higher in r²SCAN+rVV10, and the hop in from there wasn't climbed. In r²SCAN+rVV10 the opening holds the atom 3.3 eV more tightly than the perfect sheet does, so getting away costs more than passing.", "energies": {"barrier_from_above_eV": {"r²SCAN+rVV10": 0.0}, "binding_energy_eV": {"r²SCAN+rVV10": 4.66, "HSE06+rVV10": 4.24, "rev-vdW-DF2": 4.14, "RPBE": 3.76}, "deepest_minimum_over_the_solid_metal_eV": {"r²SCAN+rVV10": -0.53}, "deepest_minimum_over_an_adatom_on_the_perfect_sheet_eV": {"r²SCAN+rVV10": -3.34, "HSE06+rVV10": -3.33, "rev-vdW-DF2": -3.15, "RPBE": -3.32}}, "agreement": {"binding_energy": "The 4 functionals span 0.90 eV (19% of r²SCAN+rVV10's value), and agree on the sign."}, "landing_from_above": {"height_A": 0.0, "nearest_neighbours_A": {"W": [2.65, 2.66]}, "guest_hirshfeld_moment_muB": 0.12, "guest_bader_charge_e": -0.1, "largest_move_of_a_sheet_atom_A": 0.26, "cell_moment_muB": {"r²SCAN+rVV10": 1.0, "HSE06+rVV10": 1.0, "rev-vdW-DF2": 1.0, "RPBE": 1.0}, "highest_filled_and_lowest_empty_level_from_the_upper_vacuum_eV": {"r²SCAN+rVV10": [-5.23, -5.03], "HSE06+rVV10": [-5.49, -5.06]}}, "deepest_minimum": {"height_A": -0.0, "nearest_neighbours_A": {"W": [2.82, 2.82, 3.07, 3.08]}, "guest_hirshfeld_moment_muB": 0.19, "guest_bader_charge_e": -0.04, "largest_move_of_a_sheet_atom_A": 0.23, "cell_moment_muB": {"r²SCAN+rVV10": 5.0, "HSE06+rVV10": 5.0, "rev-vdW-DF2": 3.0, "RPBE": 5.0}, "highest_filled_and_lowest_empty_level_from_the_upper_vacuum_eV": {"r²SCAN+rVV10": [-5.3, -4.99], "HSE06+rVV10": [-5.52, -4.93]}}, "structures": {"about": "Cartesian positions in Å, from r²SCAN+rVV10, of the guest and of 24 of the sheet's atoms about its way.", "cell": [[14.846, 8.572, 0.0], [-14.846, 8.572, 0.0], [0.0, 0.0, 17.0]], "empty": ["W 3.24 -0.38 0.00", "Se 4.90 -1.01 1.70", "Se 4.90 -1.01 -1.70", "Se -2.94 1.70 1.58", "Se -2.94 1.70 -1.58", "W -1.34 2.98 0.00", "Se -1.60 4.74 1.70", "Se -1.60 4.74 -1.70", "W 1.35 2.98 0.00", "Se 2.91 1.67 1.58", "Se 2.91 1.67 -1.58", "Se 1.60 4.74 1.71", "Se 1.60 4.74 -1.71", "W -1.91 -2.66 0.00", "Se 0.01 -3.35 1.58", "Se 0.01 -3.35 -1.58", "W 1.95 -2.62 0.00", "Se 3.32 -3.74 1.70", "Se 3.32 -3.74 -1.70", "Se -3.31 -3.75 1.71", "Se -3.31 -3.75 -1.71", "Se -4.90 -0.99 1.70", "Se -4.90 -0.99 -1.70", "W -3.25 -0.33 0.00"], "landing_from_above": ["Cu -0.41 -0.24 0.00", "W 3.15 -0.29 0.00", "Se 4.85 -0.96 1.68", "Se 4.85 -0.96 -1.68", "Se -3.01 1.77 1.64", "Se -3.01 1.77 -1.64", "W -1.35 2.82 0.00", "Se -1.61 4.66 1.67", "Se -1.61 4.66 -1.67", "W 1.32 2.87 0.00", "Se 2.94 1.70 1.60", "Se 2.94 1.70 -1.60", "Se 1.59 4.68 1.68", "Se 1.59 4.68 -1.68", "W -1.66 -2.59 0.00", "Se 0.03 -3.50 1.64", "Se 0.03 -3.50 -1.64", "W 1.76 -2.58 0.00", "Se 3.23 -3.73 1.67", "Se 3.23 -3.73 -1.67", "Se -3.21 -3.70 1.65", "Se -3.21 -3.70 -1.65", "Se -4.81 -0.93 1.65", "Se -4.81 -0.93 -1.65", "W -3.07 -0.14 0.00"], "deepest_minimum": ["Cu 0.00 -0.36 0.00", "W 3.07 -0.24 0.00", "Se 4.82 -0.94 1.66", "Se 4.82 -0.94 -1.66", "Se -2.96 1.72 1.62", "Se -2.96 1.72 -1.62", "W -1.35 2.84 0.00", "Se -1.61 4.68 1.67", "Se -1.61 4.68 -1.67", "W 1.35 2.84 0.00", "Se 2.96 1.72 1.62", "Se 2.96 1.72 -1.62", "Se 1.61 4.68 1.67", "Se 1.61 4.68 -1.67", "W -1.73 -2.59 0.00", "Se 0.00 -3.49 1.64", "Se 0.00 -3.49 -1.64", "W 1.73 -2.59 0.00", "Se 3.23 -3.72 1.66", "Se 3.23 -3.72 -1.66", "Se -3.23 -3.72 1.66", "Se -3.23 -3.72 -1.66", "Se -4.82 -0.94 1.66", "Se -4.82 -0.94 -1.66", "W -3.07 -0.24 0.00"]}, "run_times": ["relaxation with r²SCAN+rVV10 in our DFT code (3 atoms): 8 s on 8 vCPUs (AMD EPYC).", "starting structures, relaxed by the learned potential PET-MAD-S 1.6 (74 atoms): 56 s on 4 vCPUs (AMD EPYC).", "r²SCAN+rVV10 relaxations in our DFT code, with searches for lower electronic states, 24 runs (74 to 75 atoms): 477 to 1,868 s each on 16 vCPUs (AMD EPYC).", "a search for resting places and paths, by the learned potential PET-MAD-S 1.6 (75 atoms): 224 s on 8 vCPUs (AMD EPYC).", "single points in our DFT code, with searches for lower electronic states, by r²SCAN+rVV10, rev-vdW-DF2, RPBE, 4 runs (1 to 75 atoms): 31 to 1,260 s each on 16 vCPUs (AMD EPYC).", "HSE06+rVV10 single point in our DFT code, started from r²SCAN+rVV10's, with searches for lower electronic states, 3 runs (1 to 75 atoms): 22 to 131 s each on one H200.", "HSE06+rVV10 single point in our DFT code, started from r²SCAN+rVV10's, with searches for lower electronic states (75 atoms): 101 s on one H100.", "r²SCAN+rVV10 relaxation of the solid metal in our DFT code (1 atoms): 8 s on 8 vCPUs (AMD EPYC)."]}